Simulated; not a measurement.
{"formula": "Ca4AgAu5", "space_group": "P4/mmm", "property": "orbital make-up of the electronic states", "method": {"name": "r²SCAN, with Löwdin's projections of the states", "program": "our DFT code", "known_error": "In our tests on 61 crystals, our DFT code and VASP agreed within 0.05 eV on a centre and 1 point on a share nine times in ten, but another choice of orbitals often changes a share by 10 to 60% of itself, and typically moves a centre by 0.1 eV, or by 0.3 for an early metal's d and 0.7 for a metal's p."}, "notes": ["Our DFT code projects the states on free atoms' orbitals, made orthogonal by Löwdin's method, and our own script averages over energy, so counts and shares are approximate.", "A shell's centre is the mean energy of the middle 80% of its filled states, over all its element's atoms, and its marks are the means around their 10% and 90% points. Its count includes its share of the bonds, so a formally empty shell has one too.", "Energies are from the Fermi level, and states are counted down to −12 eV. A shell may have gaps between its marks, so its centre is a mean and needn't be a level. Weight in a distant band can pull a mark far out, and the centre too.", "Densities of states are of both spins, and are converged to about 5%, except beside narrow peaks and in dips. Those at the Fermi level are averaged over about 0.1 eV, so beside a steep edge they take in its tail.", "The empty d shell of Ca is projected on for the shares, and not for the counts.", "The d shell of Ca is wide enough to take in part of the neighbours' states, so its weight at the Fermi level can be too high.", "These states are calculated without spin–orbit coupling, which would split Au 5d."], "caution": "Some of these results are doubtful; see the notes after them.", "values": {"filled_shells": {"Ag 4d": {"electrons_per_atom": 9.9, "centre_eV": -4.68, "lower_mark_eV": -5.9, "upper_mark_eV": -3.2}, "Au 5d": {"electrons_per_atom": 9.8, "centre_eV": -4.58, "lower_mark_eV": -5.4, "upper_mark_eV": -3.5}}, "states_at_the_fermi_level_per_eV_per_atom": 0.46, "mean_states_per_eV_per_atom_in_ranges_from_the_fermi_level": {"−1.5 to 0 eV": 0.29, "−0.3 to 0 eV": 0.46, "0 to 0.3 eV": 0.43, "0 to 1.5 eV": 0.43}, "shares_at_the_fermi_level_percent": {"Ca 3d": 45, "Au 5d": 5, "the rest": 50}, "states_at_the_fermi_level_per_eV_per_atom_of_its_element": {"Ca 3d": 0.52, "Ag 4d": 0.012, "Au 5d": 0.043}}, "structure": {"cell": {"a": 3.609, "c": 17.058}, "sites": [["Ca", "2g", 0, 0, 0.1822], ["Ca", "2g", 0, 0, 0.3944], ["Ag", "1a", 0, 0, 0], ["Au", "1d", 0.5, 0.5, 0.5], ["Au", "2h", 0.5, 0.5, 0.084], ["Au", "2h", 0.5, 0.5, 0.2882]], "relaxed_in": "r²SCAN", "starting_structure": "a calculated one from the Alexandria database"}, "ground_state": {"method": "r²SCAN", "program": "our DFT code", "energy_above_hull_meV_per_atom": 55, "magnetic_order": "none"}, "notes_on_the_results": {"notes": ["Within 1.5 eV of the Fermi level the density of states, per eV and atom and averaged over about 0.1 eV, is highest (0.50) at +0.45 eV. Within 1.5 eV of the Fermi level it is lowest (0.18) at the lower end of that range.", "The rest of the states lies in shells that aren't named, such as most elements' outer s, or in no orbital, as between the atoms. At the Fermi level it is so large that the named shells are a poor description. Most metals' empty p shells aren't projected on, so their neighbours' counts and shares take in part of that weight."]}, "run_times": {"this_property": ["Our DFT code, r²SCAN single point with density of states, 2 runs (10 atoms, 300 k-points, 1,296-point k-mesh for the density of states): 25 to 30 s each on 16 vCPUs (AMD EPYC).", "Of these, the runs added for the analysis of the shells (methods run: r²SCAN) used 6.7 vCPU-minutes.", "Of these, the runs added for the analysis of the Fermi level (methods run: r²SCAN) used 8.0 vCPU-minutes.", "A calculation may also rest on runs that weren't added for it."]}}